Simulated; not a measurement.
{"formula": "Sn2P2S6", "space_group": "P2_1/c", "property": "effective masses", "method": {"name": "r²SCAN without spin–orbit coupling or phonons, as the bare bands' conductivity masses, averaged over each edge's carriers at 300 K", "program": "The DFT code and BoltzTraP2 26.3.1", "known_error": "In our tests against HSE06 with spin–orbit coupling, r²SCAN's mean masses were 8% off for the electrons of 12 semiconductors and 13% off for the holes of nine, which were mostly too light."}, "notes": ["A carrier's mass is the harmonic mean over directions.", "The distance to the next band is the least at one k-point, among the states within 0.1 eV of the edge.", "Spin–orbit coupling on its heavy atoms can change the masses markedly.", "Coordinates of k are in the reciprocal axes of the conventional cell.", "The remaining notes are on the crystal's structure and ground state.", "A real form can lie above another if it is made at high pressure or temperature. DFT can also misrank two forms, as r²SCAN puts rutile above anatase, and hcp Co above bcc.", "The gap in r²SCAN is typically 20 to 30% too narrow, by our tests."], "caution": "The crystal's structure or ground state is in some doubt; see the notes after the results.", "values": {"electron_mass_mₑ": 0.6, "electron_masses_by_direction_mₑ": {"at 4° from the normal to the bc plane": 0.25, "at 4° from c": 1.6, "along b": 3.0}, "electron_density_of_states_mass_mₑ": 1.3, "effective_density_of_conduction_states_at_300_K_per_cm3": 3.8e+19, "conduction_bottom_at": "zone-boundary point k = (0.5, 0, 0)", "distance_to_the_next_conduction_band_eV": 0.34, "hole_mass_mₑ": 0.9, "hole_masses_by_direction_mₑ": {"at 18° from the normal to the ab plane": 0.52, "along b": 0.92, "at 18° from a": 3.2}, "hole_density_of_states_mass_mₑ": 2.7, "effective_density_of_valence_states_at_300_K_per_cm3": 1.1e+20, "valence_top_at": "near k = (0, 0.31, 0)", "distance_to_the_next_valence_band_eV": 0.0}, "structure": {"cell": {"a": 6.575, "b": 7.657, "c": 11.508, "beta": 123.83}, "sites": [["Sn", "4e", 0.2397, 0.1491, 0.2832], ["P", "4e", 0.1243, 0.605, 0.0711], ["S", "4e", 0.097, 0.2024, 0.94], ["S", "4e", 0.2986, 0.6871, 0.9792], ["S", "4e", 0.3538, 0.0008, 0.7625]], "relaxed_in": "r²SCAN", "starting_structure": "a calculated one from the Materials Project"}, "ground_state": {"method": "r²SCAN", "program": "dft", "energy_above_hull_meV_per_atom": 7, "magnetic_order": "none"}, "notes_on_the_results": {"notes": ["The remaining notes are on the crystal's structure and ground state.", "The crystal lies 7 meV per atom above another structure of this formula, a measured one (COD 7222638) in space group Pc."]}, "run_times": {"this_property": ["r²SCAN single point with band energies, 6 runs (20 atoms, 24 k-points): from 11 s (bands at 40 k-points) to 28 s (bands at 320 k-points) on 16 vCPUs (AMD EPYC), summing to 2.2 min.", "r²SCAN single point with band energies (20 atoms, 24 k-points, bands at 1 k-point): 9 s on 4 vCPUs (AMD EPYC).", "BoltzTraP2, band interpolation and Boltzmann transport (20 atoms, 6 bands, 790 irreducible k-points): 21 s on 4 vCPUs (AMD EPYC).", "Together these used 37 vCPU-minutes."]}}